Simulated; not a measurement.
{"material": "amorphous Si₃₉B₃₅Al₂₆ oxynitride with 38% N", "family": "silicate glasses and oxynitrides", "design": {"base": "Si", "second": "Al", "second_percent": 26, "third": "B", "third_percent": 35, "fourth": null, "fourth_percent": 0, "nitrogen": 38}, "nominal_atomic_percent": {"Al": 10.72, "B": 14.44, "N": 22.33, "O": 36.43, "Si": 16.09}, "method": "One cell of this glass, which learned potentials quenched from the melt and DFT then relaxed. One cell's values scatter about the glass's. Springs kept the hot anions from pairing. So fast a quench leaves more disorder than a real glass has, and the composition may really crystallise or unmix. VASP then calculated the cells in r²SCAN+rVV10 at one k-point, without spin. A cell counts as relaxed if no force is over 0.15 eV/Å. A learned potential proposes how the ions follow a strain or a field, and directions in which it slides are pinned. That can leave one cell's modulus a fifth too high. The moduli are Voigt's averages, an upper bound. Neighbours are counted within 1.32 times the cation's usual distance to its three nearest anions, and their means are over the cations. The mean bond length averages each kind of bond's median. The formation energy is from the elements' crystals and molecules, whose runs had their own cutoff and k-meshes, with no correction. The electrons' responses are plain r²SCAN's. The spectrum is of independent electrons on a finer mesh, with the empty bands raised by HSE06's shift. Tauc's line is fitted where α is 30,000 to 200,000 per cm, and no gap is given where it ends well below the cells' lowest transitions. The index is at 633 nm, from ε∞ in a finite field, with that spectrum's dispersion.", "check_against_measurements": {"summary": "Against measurements on dense films and bulk glasses of oxides and oxynitrides, this method's mean error, and its root-mean-square error in a change, were: density 1% low and 5% (45 cases); Young's modulus 18% low and 21% (29 cases); index 1% high and 3% (34 cases); dielectric constant κ 3% low and 37% (76 cases); Tauc gap 13% low and 23% (31 cases, and 1 with no value). Over amorphous materials of all sorts, they were 1% high and 2% for 50 bond lengths, and 1% high and 13% for 53 coordination numbers. No formation energy or thermal conductivity was compared.", "properties": {"density": {"bar": "met", "least_change_taken_as_resolved": "12%"}, "Young's modulus": {"bar": "missed, with an error in a change of 21% (23% among films), against a bar of 11% and 64% for predicting no change", "least_change_taken_as_resolved": "26%"}, "refractive index": {"bar": "missed, with an error in a change of 4.1% among films, against a bar of 3.5% and 19% for predicting no change", "least_change_taken_as_resolved": "7%"}, "dielectric constant κ": {"bar": "missed, with an error in a change of 37% (45% among films), against a bar of 15% and 90% for predicting no change", "least_change_taken_as_resolved": "57%"}, "Tauc gap": {"bar": "missed, with an error in a change of 23%, against a bar of 9% and 39% for predicting no change", "least_change_taken_as_resolved": "26%"}, "mean bond length": {"bar": "missed, with an error in a change of 2.7% among films, against a bar of 2% and 22% for predicting no change", "least_change_taken_as_resolved": "4%"}, "mean coordination number": {"bar": "missed, with an error in a change of 13% (15% among films), against a bar of 10% and 69% for predicting no change", "least_change_taken_as_resolved": "17%"}}}, "caution": "Some of these results are doubtful; see the notes after them.", "atoms_in_the_cell": {"Al": 10, "B": 14, "N": 22, "O": 35, "Si": 16}, "density_g_per_cm3": 2.587, "youngs_modulus_gpa": 128.374, "mean_coordination": 3.775, "mean_bond_length_angstrom": 1.652, "formation_energy_ev_per_atom": -2.116, "static_dielectric_constant": 6.888, "refractive_index": 1.715, "tauc_gap_ev": 5.208, "bulk_modulus_gpa": 90.063, "shear_modulus_gpa": 50.844, "electronic_dielectric_constant": 2.884, "hse06_gap_between_levels_at_gamma_ev": 4.805, "failures": [], "structure_from_the_learned_potential": {"cubic_cell_side_angstrom": 10.4, "positions_angstrom": {"Al": [[8.132, 10.262, 6.437], [2.626, 9.86, 5.575], [2.829, 4.071, 8.812], [3.673, 4.824, 5.94], [0.256, 7.761, 0.675], [5.363, 8.803, 6.791], [8.53, 4.814, 6.862], [2.601, 7.145, 7.145], [8.88, 8.227, 3.426], [6.205, 6.25, 4.527]], "B": [[4.737, 4.31, 0.447], [8.512, 1.899, 4.893], [0.048, 8.91, 5.246], [7.207, 1.26, 2.866], [4.805, 1.124, 2.717], [1.535, 6.583, 9.107], [1.036, 8.992, 8.707], [0.757, 4.826, 0.146], [0.841, 0.394, 7.276], [8.347, 6.98, 0.998], [3.945, 6.68, 3.685], [3.727, 6.571, 9.818], [9.781, 2.332, 6.925], [8.763, 2.984, 2.856]], "N": [[0.716, 6.235, 10.184], [8.26, 1.837, 2.117], [8.488, 4.315, 2.395], [8.362, 8.198, 0.213], [4.579, 5.818, 0.28], [9.472, 6.924, 1.972], [8.794, 1.531, 6.239], [0.238, 5.232, 4.129], [9.928, 3.75, 6.585], [1.369, 7.74, 8.311], [1.124, 3.844, 9.563], [7.204, 6.12, 0.948], [2.889, 5.978, 8.801], [2.498, 7.009, 3.572], [2.162, 5.737, 6.123], [9.338, 2.77, 4.129], [8.909, 8.92, 5.365], [7.842, 0.203, 0.003], [3.986, 3.309, 10.162], [7.297, 1.356, 4.284], [5.188, 6.84, 2.914], [0.333, 1.609, 7.794]], "O": [[3.756, 3.415, 4.937], [5.809, 2.425, 6.308], [7.947, 6.863, 4.26], [2.659, 9.65, 3.86], [8.766, 6.522, 6.889], [1.355, 2.634, 5.041], [7.708, 9.215, 2.597], [5.743, 4.005, 1.39], [4.73, 1.043, 4.091], [3.668, 7.973, 9.989], [5.804, 8.574, 0.748], [0.208, 8.891, 3.697], [0.479, 4.541, 1.478], [0.773, 10.105, 5.954], [1.513, 8.62, 1.511], [3.165, 0.973, 6.144], [0.769, 7.726, 5.575], [4.881, 4.807, 7.208], [6.228, 10.268, 6.153], [6.062, 0.849, 2.164], [1.633, 10.067, 8.127], [8.509, 9.509, 7.962], [2.095, 1.418, 10.094], [2.774, 3.275, 7.267], [7.793, 3.287, 0.001], [9.919, 1.751, 10.334], [5.563, 8.923, 8.493], [6.886, 4.817, 5.484], [7.34, 4.029, 7.828], [6.443, 7.607, 6.011], [4.384, 0.285, 10.103], [4.435, 6.078, 4.871], [3.788, 1.48, 1.895], [3.614, 8.547, 6.435], [0.058, 9.19, 9.742]], "Si": [[6.156, 3.964, 6.753], [0.118, 3.685, 4.994], [1.814, 8.56, 3.067], [2.773, 2.503, 5.836], [5.621, 6.756, 1.302], [7.321, 4.385, 1.14], [8.798, 9.435, 9.507], [5.886, 1.24, 5.227], [8.101, 7.477, 5.822], [7.324, 9.347, 1.06], [0.798, 2.204, 9.452], [3.601, 1.673, 0.256], [4.77, 9.153, 9.849], [1.402, 6.355, 4.809], [9.901, 5.299, 2.549], [8.397, 1.811, 0.428]]}}, "structure_relaxed_by_dft": {"cubic_cell_side_angstrom": 10.373, "positions_angstrom": {"Al": [[8.12, 10.241, 6.434], [2.647, 9.841, 5.53], [2.806, 4.068, 8.792], [3.703, 4.812, 5.942], [0.246, 7.749, 0.666], [5.351, 8.768, 6.773], [8.52, 4.803, 6.831], [2.526, 7.151, 7.074], [8.877, 8.206, 3.413], [6.221, 6.225, 4.513]], "B": [[4.694, 4.308, 0.463], [8.505, 1.894, 4.876], [0.081, 8.889, 5.248], [7.206, 1.222, 2.86], [4.809, 1.068, 2.697], [1.486, 6.568, 9.061], [0.999, 8.965, 8.684], [0.731, 4.813, 0.138], [0.866, 0.399, 7.268], [8.295, 6.985, 0.989], [3.966, 6.663, 3.679], [3.68, 6.56, 9.784], [9.775, 2.334, 6.904], [8.728, 2.984, 2.848]], "N": [[0.671, 6.215, 10.141], [8.219, 1.848, 2.103], [8.431, 4.316, 2.405], [8.269, 8.211, 0.229], [4.522, 5.813, 0.296], [9.431, 6.914, 1.956], [8.782, 1.535, 6.229], [0.238, 5.227, 4.103], [9.931, 3.747, 6.558], [1.3, 7.713, 8.254], [1.103, 3.831, 9.534], [7.159, 6.116, 0.929], [2.849, 5.966, 8.767], [2.521, 6.984, 3.552], [2.172, 5.692, 6.09], [9.337, 2.753, 4.099], [8.923, 8.9, 5.368], [7.762, 0.233, 10.365], [3.966, 3.304, 10.132], [7.283, 1.352, 4.275], [5.202, 6.86, 2.918], [0.35, 1.612, 7.774]], "O": [[3.796, 3.402, 4.933], [5.818, 2.402, 6.32], [7.955, 6.845, 4.255], [2.683, 9.632, 3.817], [8.77, 6.506, 6.883], [1.386, 2.634, 5.016], [7.7, 9.2, 2.609], [5.694, 4.004, 1.421], [4.738, 1.025, 4.071], [3.612, 7.967, 9.961], [5.733, 8.572, 0.765], [0.233, 8.827, 3.689], [0.453, 4.522, 1.471], [0.809, 10.089, 5.93], [1.518, 8.591, 1.488], [3.198, 0.964, 6.132], [0.845, 7.717, 5.581], [4.9, 4.795, 7.218], [6.221, 10.225, 6.14], [6.071, 0.731, 2.152], [1.633, 10.035, 8.13], [8.472, 9.482, 7.951], [2.066, 1.409, 10.107], [2.796, 3.256, 7.258], [7.727, 3.299, 0.001], [9.853, 1.742, 10.283], [5.542, 8.862, 8.475], [6.912, 4.798, 5.496], [7.366, 3.994, 7.826], [6.444, 7.587, 5.997], [4.372, 0.3, 10.042], [4.458, 6.046, 4.865], [3.801, 1.456, 1.881], [3.604, 8.527, 6.396], [0.026, 9.163, 9.731]], "Si": [[6.17, 3.939, 6.766], [0.137, 3.677, 4.966], [1.835, 8.527, 3.042], [2.797, 2.494, 5.823], [5.585, 6.748, 1.294], [7.266, 4.39, 1.148], [8.731, 9.419, 9.506], [5.878, 1.229, 5.224], [8.106, 7.464, 5.82], [7.235, 9.382, 1.09], [0.782, 2.191, 9.435], [3.588, 1.672, 0.249], [4.727, 9.128, 9.814], [1.421, 6.323, 4.779], [9.852, 5.291, 2.535], [8.332, 1.823, 0.41]]}}, "notes_on_the_results": {"known_limit": "Over the 6 cells of amorphous Si₃₉B₃₅Al₂₆ oxynitride with 38% N, 5 of the 84 B atoms have only two neighbours. The learned potential's fast quench often leaves such atoms, so boron's coordination here, and the properties that depend on it, needn't be a real glass's."}, "run_times": ["melt and quench on the learned potential PET-MAD-S 1.6 (with VASP's single points, to correct its pressure), 6 runs (97 atoms): 2,641 to 3,030 s each on 4 vCPUs (Intel Xeon).", "r²SCAN+rVV10 relaxation in VASP, 6 runs (97 atoms): 181 to 498 s each on 16 vCPUs (AMD EPYC, Intel Xeon).", "r²SCAN response to a field in VASP, 4 runs (97 atoms): 678 to 1,167 s each on 16 vCPUs (AMD EPYC, Intel Xeon).", "r²SCAN+rVV10 force constants in VASP, 4 runs (97 atoms): 497 to 1,034 s each on 16 vCPUs (AMD EPYC).", "r²SCAN+rVV10 elastic constants in VASP, 6 runs (97 atoms): 562 to 847 s each on 16 vCPUs (AMD EPYC, Intel Xeon).", "HSE06 levels in VASP, 4 runs (97 atoms): 65 to 126 s each on 16 vCPUs (AMD EPYC, Intel Xeon).", "r²SCAN optical spectrum in VASP, 4 runs (97 atoms): 298 to 647 s each on 16 vCPUs (AMD EPYC)."]}